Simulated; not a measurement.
{"formula": "TlAg2GaS4", "space_group": "I-4", "property": "band gap", "method": {"name": "HSE06, without phonons or spin–orbit coupling, but for the values that name the coupling", "program": "dft", "known_error": "In our tests on 80 compounds of Cu or Ag, HSE06 missed the measured gap by 0.35 eV on average, and was usually too narrow."}, "notes": ["The change that spin–orbit coupling makes to the gap is from HSE06 made self-consistent with it."], "structure": {"cell": {"a": 5.839, "c": 11.067}, "sites": [["Tl", "2a", 0, 0, 0], ["Ag", "2b", 0, 0, 0.5], ["Ag", "2c", 0, 0.5, 0.25], ["Ga", "2d", 0, 0.5, 0.75], ["S", "8g", 0.2284, 0.2683, 0.6345]], "relaxed_in": "r²SCAN", "starting_structure": "a calculated one, made by putting other elements into a structure from the Materials Project or the Crystallography Open Database and relaxing it with the learned potential PET-OMat"}, "values": {"band_gap_eV": 1.17, "gap_type": "direct", "valence_top_at": "Γ", "conduction_bottom_at": "Γ", "least_direct_gap_eV": 1.17, "band_gap_with_spin_orbit_eV": 1.18, "least_direct_gap_with_spin_orbit_eV": 1.18}, "ground_state": {"method": "r²SCAN", "program": "dft", "energy_above_hull_meV_per_atom": 16, "band_gap_eV": 0.52, "band_gap_with_spin_orbit_eV": 0.51, "magnetic_order": "none"}, "notes_on_the_results": {"notes": ["The coupling changes the ground state's gap by at most a third, and on average narrows its direct gaps by under a third of the least one, so the bands are taken not to be inverted by it."]}, "run_times": {"this_property": ["HSE06 single point with band energies (8 atoms, 75 k-points, bands at 3 k-points): 27 s on 16 vCPUs (Intel Xeon).", "HSE06+SOC single point with band energies (8 atoms, 75 k-points, bands at 1 k-point): 90 s on 16 vCPUs (Intel Xeon).", "Together these used 31 vCPU-minutes."]}}